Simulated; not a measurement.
{"formula": "C12H10Co2O11S2", "space_group": "C2/c", "property": "magnetic ground state among collinear orders", "method": {"name": "r²SCAN+rVV10", "program": "dft", "known_error": "On insulators without a U in our tests, it told rightly whether a magnet has a net moment or is an antiferromagnet in 124 of 135, missed measured ordered moments by 0.4 μB on average, and gave an order to 9 of 22 that really have none. Its competing phases and elements may have used any of our builds. Put on one zero, their energies agreed within 0.13 meV per atom in nine of ten, but about one magnetic run in fifty ended in another state."}, "notes": ["The moments are spins alone, and a site's is that within a sphere whose radius is about 0.4 of its atom's shortest bond.", "A label such as O1 counts that element's sites, in the structure's order.", "Without a U, the gap in r²SCAN+rVV10 of a compound with moments on an open d shell can be several times too narrow."], "caution": "Some of these results are doubtful; see the notes after them.", "structure": {"cell": {"a": 19.679, "b": 7.397, "c": 10.599, "beta": 102.58}, "sites": [["Co", "8f", 0.0069, 0.1764, 0.0841], ["H", "8f", 0.0302, 0.3154, 0.6449], ["H", "8f", 0.0344, 0.4396, 0.917], ["H", "8f", 0.041, 0.0637, 0.759], ["H", "8f", 0.1787, 0.4516, 0.0301], ["H", "8f", 0.1838, 0.0794, 0.9328], ["C", "8f", 0.1088, 0.3466, 0.3075], ["C", "8f", 0.1198, 0.0929, 0.6229], ["C", "8f", 0.1818, 0.3995, 0.3558], ["C", "8f", 0.1915, 0.0753, 0.6091], ["C", "8f", 0.2102, 0.4943, 0.467], ["C", "8f", 0.2171, 0.0101, 0.0131], ["O", "4e", 0, 0.0186, 0.25], ["O", "8f", 0.0136, 0.3194, 0.919], ["O", "8f", 0.0684, 0.3563, 0.3863], ["O", "8f", 0.0718, 0.023, 0.5329], ["O", "8f", 0.0919, 0.2918, 0.1924], ["O", "8f", 0.1077, 0.1723, 0.7205], ["S", "8f", 0.2438, 0.3288, 0.2759]], "relaxed_in": "r²SCAN+rVV10", "starting_structure": "a measured one from the Crystallography Open Database"}, "values": {"magnetic_order": "ferromagnetic", "kind_of_order_is_decided_in_this_method": false, "net_moment_μB_per_formula_unit": 6.0, "magnetisation_T": 0.19, "site_moments_μB": {"Co": 2.56, "O1": 0.03, "O4": 0.05, "O5": 0.04}, "list_of_orders": [{"order": "parallel spins", "energy_meV_per_magnetic_atom": 0}, {"order": "spins opposed in none of the Co–Co pairs at 3.14 Å, none at 3.59 Å, all at 5.10 Å and half at 9.94 Å", "energy_meV_per_magnetic_atom": 0.0}, {"order": "spins opposed in none of the Co–Co pairs at 3.14 Å, none at 3.59 Å, none at 5.10 Å and all at 9.94 Å", "energy_meV_per_magnetic_atom": 0.1}, {"order": "spins opposed in none of the Co–Co pairs at 3.14 Å, all at 3.59 Å, none at 5.10 Å and all at 9.94 Å", "energy_meV_per_magnetic_atom": 2.2}, {"order": "spins opposed in all of the Co–Co pairs at 3.14 Å, none at 3.59 Å, all at 5.10 Å and all at 9.94 Å", "energy_meV_per_magnetic_atom": 5.1}]}, "ground_state": {"method": "r²SCAN+rVV10", "program": "dft", "energy_above_hull_meV_per_atom": 159}, "notes_on_the_results": {"notes": ["By their coarse meshes of k-points, the list's energies can be several meV off.", "The magnetic order is undecided, since the lowest states are too close to rank with confidence. One of them has opposed spins and no net moment, and the values are for another.", "This is the lowest state found from 14 collinear starts. The list's distances and energies, per Co, are from rougher runs with fewer k-points, on the structure relaxed from parallel spins. With the full k-points, and relaxed only where that promised a gain, the best other state lies within 0.1 meV per Co of it. In the rougher runs, an opposed order at +2.2 meV per Co has a gap in r²SCAN+rVV10 that is 0.14 eV wider than parallel spins'. The list leaves out further states, from +2.3 up."]}}